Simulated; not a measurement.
{"formula": "Al2SiO5", "space_group": "Pnnm", "property": "point defect", "of": {"defect": "B on Si's site"}, "method": {"name": "r²SCAN supercell at one k-point, searched from several starting structures in PBEsol, corrected for its size, and set against HSE06's band edges", "program": "VASP 6.6.1, with our DFT code for the band edges and the permittivity, and pydefect 0.10.1 for the correction", "known_error": "Twenty-four acceptors' levels were 0.26 eV from measured ones on average, and mostly too deep, and localised holes were up to 0.8 eV too deep; formation energies were 0.5 eV off for Schottky and Frenkel pairs, nearly all in halides, and a like calculation of neutral oxygen vacancies was 0.8 eV off."}, "notes": ["Charges from +1 to −1 were calculated, in a supercell of 64 atoms whose images lie 9.6 Å apart. There, at one mean-value k-point, away from Γ, VASP relaxed nine defect structures with PBEsol, and then, with r²SCAN, the best at each charge that the defect held. A relaxation stops, often at its first step in the second functional, once it is predicted to gain under 4 meV more in the first or 8 meV in the second, and that gain is counted. One that runs out of steps may have up to 50 meV left. The size correction (after Kumagai and Oba) uses a static permittivity of 5.4 to 8.6 by axis.", "The remaining notes are on the crystal's structure and ground state.", "The gap in r²SCAN is typically 20 to 30% too narrow, by our tests."], "caution": "Some of these results are doubtful; see the notes after them.", "values": {"host_band_gap_eV": 6.83, "stable_charges": [1, 0, -1], "transition_levels": [{"charges": "+1/0", "above_valence_band_eV": null, "below_conduction_band_eV": null}, {"charges": "0/-1", "above_valence_band_eV": 2.24, "below_conduction_band_eV": 4.59, "kind": "hole localised at the defect"}], "formation_energy_with_fermi_level_at_valence_band_top_eV": {"+1": 1.5, "0": 1.51, "-1": 3.75}, "formation_energy_with_fermi_level_in_mid_gap_eV": 0.33, "growth_for_these_energies": {"favours_the_defect": "most", "chemical_potentials_from_elements_at_0_K_eV": {"B": -5.1, "Si": -6.9}, "in_equilibrium_with": ["O₂ gas at 1000 K and 1 bar", "solid Al₂O₃ from the Materials Project", "solid Al₇Si₃O₁₅(BO₃) from the Materials Project"]}, "unpaired_electrons": {"+1": 0, "0": 1, "-1": 0}, "capture_of_a_carrier": {"charge_before": 0, "captures": "electron", "zero_phonon_line_eV": 4.59, "relaxation_energy_eV": 1.69, "mean_phonon_energy_meV": 83, "huang_rhys_factor": 20.2, "classical_barrier_to_nonradiative_capture_eV": 1.25, "emission_peak_if_radiative_eV": 2.9, "emission_width_at_300_K_eV": 0.92}}, "structure": {"cell": {"a": 7.791, "b": 7.897, "c": 5.558}, "sites": [["Al", "4e", 0, 0, 0.2418], ["Al", "4g", 0.1297, 0.3612, 0], ["Si", "4g", 0.2462, 0.7484, 0], ["O", "4g", 0.0773, 0.1371, 0], ["O", "4g", 0.1029, 0.5999, 0], ["O", "4g", 0.4247, 0.6376, 0], ["O", "8h", 0.2298, 0.8666, 0.2396]], "relaxed_in": "r²SCAN", "starting_structure": "a measured one from the Crystallography Open Database"}, "ground_state": {"method": "r²SCAN", "program": "our DFT code", "energy_above_hull_meV_per_atom": 0, "magnetic_order": "none"}, "notes_on_the_results": {"notes": ["Aligned by the mean electrostatic potential, HSE06's valence-band top lies 0.91 eV below r²SCAN's, and its conduction-band bottom 0.24 eV above r²SCAN's, whose gap is 5.68 eV with the supercell's settings. Unless it is said below, a deep level stays put while those edges move, so its depth changes by that edge's shift.", "The level (+1/0) isn't settled, since if the localised hole comes out too deep, it comes out too near the valence band. The crossing (+1/−1) doesn't depend on that, and lies 1.12 eV above the valence-band top. At the level (0/−1) the hole is localised on a single O (one with 2 Al and 1 B neighbours). Its energy is taken from the orbital that it empties, in the distorted cell with that orbital filled, since r²SCAN would spread it out, and moves with the valence-band top from r²SCAN to HSE06.", "At a charge of −1, it has 4 O at 1.47 to 1.53 Å, where Si had 4 O at 1.63 Å. At a charge of +1, it has 4 O at 1.46 to 1.66 Å, where Si had 4 O at 1.63 Å, and lies 0.3 Å off the site, and one O atom has moved 0.8 Å off its site, and two O have formed a bond of 1.52 Å. At a charge of 0 the defect has the localised hole. 82% of its orbital is on one O, with 7% on another O nearby. The first O's bond to B, of 1.53 Å, lengthens by 0.08 Å, and its 2 bonds to Al, of 1.81 to 1.95 Å, lengthen by between 0.10 and 0.44 Å.", "At a charge of 0 the defect can capture an electron from the conduction-band bottom, which frees 4.59 eV. The atoms then move, by 2.2 amu^½ Å in mass-weighted distance, and give 1.69 eV to phonons, so the emission peaks at 2.90 eV. Of that relaxation, 0.57 eV is the correction for the cell's size, mostly for the ions' polarisation beyond it. The motion and its forces are only those within the cell. By the forces that set off that motion, the phonons' mean energy is 83 meV, and so the Huang–Rhys factor is 20. That makes the band 0.88 eV wide at half its height in the cold, and 0.92 eV at 300 K. The two states' parabolas cross 1.2 eV up, which is the classical barrier to capture without light. Any error in HSE06's gap passes into these energies. Stiff modes rule the phonons' mean energy, so the Huang–Rhys factor is a lower bound. In our tests in GaN, this method's emission peaks were 0.15 to 0.9 eV too low.", "By this method a hole also traps itself in the perfect crystal, by 1.17 eV, so no more than the rest of its depth binds it to the defect.", "These numbers aren't settled, and are only for information. Counted from the valence-band top, the runs put the level (+1/0) at 0.01 eV.", "O₂ is taken as no richer than at 1000 K and 1 bar, and all else is at 0 K. With the Fermi level less than 3.08 eV below the conduction-band bottom its energy is below zero, so it would form until it had pushed the Fermi level back.", "The charge 0 may not be stable, since its hole moves with a band edge that may lie far beyond HSE06's. This B has no valence electron left to give once the defect's charge is −1, so at +1 the further holes are on the host's atoms. Only the nearest neighbours are listed, so longer bonds may be left out. HSE06 often makes so wide a gap too narrow, by a few tenths of an eV or, in the widest, by over 2 eV, so levels may lie further from one edge or both than is given, and one just inside the true gap may be missed. The edges' error also passes into the formation energies of charged states, and of those with a shallow or localised carrier.", "Another form of this crystal is 2 meV per atom lower, so this one may be unstable to a distortion that this supercell can't hold."]}, "run_times": {"this_property": ["Our DFT code, r²SCAN single point (32 atoms, 24 k-points): 11 s on 4 vCPUs (AMD EPYC).", "Our DFT code, HSE06 single point (32 atoms, 16 k-points): 43 s on 16 vCPUs (AMD EPYC).", "Our DFT code, r²SCAN single point with band energies (32 atoms, 54 k-points, bands at 4 k-points): 16 s on 4 vCPUs (AMD EPYC).", "Our DFT code, r²SCAN DFPT Γ-point phonons, permittivity and Born charges with their ground state (32 atoms, 24 k-points, further k-points of its own for the field's response): 50 s on 16 vCPUs (AMD EPYC).", "pydefect, finite-size charge corrections, 14 runs: 2 to 4 s each on 4 vCPUs (AMD EPYC), summing to 40 s.", "Its runs, timed or not, include those on the perfect crystal, and any on an element, but not those behind its hull of competing phases."]}}